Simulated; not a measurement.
{"formula": "Ti6Sn2As", "space_group": "P-62m", "property": "electron–phonon coupling and superconductivity", "method": {"name": "Harmonic phonons and their coupling to the electrons by linear response in r²SCAN, without spin–orbit coupling, and then the isotropic Eliashberg equations, with an assumed μ* of 0.13, the conventional value (arXiv:cond-mat/9604124), which we take at the phonons' root mean square energy", "program": "dft", "known_error": "In our tests on 39 superconductors it gave 0.3 to 5.5 times the measured transition temperature, and typically 1.3 times, on 20 its λ was typically 1.5 times the value inferred from experiment, and a few metals that hardly superconduct, or don't, got transitions of up to 12 K."}, "notes": ["The mesh of phonons stands for a supercell 14 Å wide. The electrons' smearing of 0.4 eV, with which the phonons were calculated, can hide a weak charge-density wave. For the sums over the Fermi surface, the phonons and their coupling were interpolated onto a much denser mesh.", "A transition temperature of zero means that none was found down to 0.1 K."], "caution": "Some of these results are doubtful; see the notes after them.", "values": {"electron_phonon_coupling_lambda": 0.2, "lambda_by_the_element_that_moves": {"Ti": 0.13, "Sn": 0.05, "As": 0.02}, "three_lowest_branches_share_of_lambda_percent": 20, "most_strongly_coupled_share_of_the_zone_that_gives_half_of_lambda_percent": 26, "superconducting_temperature_K": 0.0, "superconducting_temperature_at_other_mu_star_K": {"0.10": 0, "0.16": 0}, "superconducting_temperature_anisotropic_K": 0.0, "sommerfeld_coefficient_with_phonon_enhancement_mJ_per_K2_per_mol_of_formula_units": 10, "states_of_both_spins_at_fermi_level_per_eV_per_atom": 0.41, "plasma_energy_eV": 2.1, "root_mean_square_fermi_speed_1e6_m_per_s": 0.27, "coupling_weighted_logarithmic_mean_phonon_energy_meV": 19, "coupling_weighted_root_mean_square_phonon_energy_meV": 24, "lambda_times_mean_square_phonon_energy_meV2": 110, "phonon_energy_below_which_half_of_lambda_lies_meV": 24, "highest_phonon_energy_meV": 46}, "structure": {"cell": {"a": 7.179, "c": 3.612}, "sites": [["Ti", "3f", 0.2452, 0, 0], ["Ti", "3g", 0.616, 0, 0.5], ["Sn", "2c", "1/3", "2/3", 0], ["As", "1b", 0, 0, 0.5]], "relaxed_in": "r²SCAN", "starting_structure": "a calculated one from the Open Quantum Materials Database"}, "ground_state": {"method": "r²SCAN", "program": "dft", "energy_above_hull_meV_per_atom": 0, "magnetic_order": "none"}, "notes_on_the_results": {"notes": ["The density of states is averaged over much less than 0.1 eV, and a mean over that range differs from it.", "With an eighth of the points on the mesh for the Fermi surface, λ comes out within 1%. The full mesh's density of states is within 3% of the converged one. The phonons' own mesh wasn't refined."]}, "run_times": {"this_property": ["r²SCAN single point, 2 runs (9 atoms): 16 s (112 k-points) and 46 s (686 k-points) on 4 vCPUs (Intel Xeon).", "r²SCAN relaxation (9 atoms, 270 k-points, 5 steps): 35 s on 4 vCPUs (Intel Xeon).", "r²SCAN DFPT electron–phonon coupling with its ground state, Boltzmann resistivity and Eliashberg equations (9 atoms, 128 k-points, 16-point q-mesh, 3,456-point fine k- and q-mesh): 7.8 min on 60 vCPUs (Intel Xeon).", "Together these used 7.9 vCPU-hours."]}}